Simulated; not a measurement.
{"step": "SiClF2* → SiClF* + F*", "face": "ZrSi₂(021)", "about": "Part of a network of reactions for the thermal atomic layer deposition of ZrSi2 on itself. The slab was cut from the crystal at rev-vdW-DF2's lattice (a = 3.698, b = 14.789, c = 3.674 Å), and is 8.9 Å thick, with its lowest 56% of atoms held and Si outermost. In rev-vdW-DF2 it had the lowest surface energy, by only 2.8%, of 36 endings of 9 low-index faces that aren't polar, each in its smallest cell, at chemical potentials midway between those of the film's equilibria with its two neighbouring solids. In rev-vdW-DF2's tests of this slab with Cl, CO and an adatom, a finer k-mesh than the energies' moved an energy of adsorption by up to 0.02 eV (1.3%), a wider cell (where the site was the same) by 0.03 eV (2.3%), and more held layers by 0.10 eV (7.1%), where the percentages are of those energies' mean size. By rev-vdW-DF2's static energies this ending would take up more Si even at the film's Si-poor limit, so a lone fragment here binds to a face that would probably be partly covered.", "method": "Plane-wave PAW DFT in our DFT code. rev-vdW-DF2 made the structures and vibrations, from starts that learned potentials proposed, and r²SCAN+rVV10, optB88-vdW and RPBE are single points on those structures. optB88-vdW is close kin to rev-vdW-DF2, so their agreement shows little, and RPBE has no dispersion, so it binds large fragments too weakly. A star marks what is adsorbed. Each fragment is alone in its cell on a clean face, where a film that grows is crowded and rough. Energies are electronic, with no zero-point energy unless they say so. The slab is Zr18Si36, with its lowest 30 atoms held, in a cell of 0.92 nm² by 25 Å, with a dipole correction. Its k-mesh is 2×2 shifted for structures and 3×3 for energies, which are extrapolated from a Gaussian smearing of 0.2 eV. Each energy had a search for lower electronic states. rev-vdW-DF2's also tested for a magnet, and the other methods have spin only where it found one. Wavenumbers are with the slab held still, so by the reduced mass the stretch of a bond to one of its atoms is too low, by up to about half where that atom is much the lighter. Reactants and products are each at their lowest found, and apart, from runs that aren't among those timed here. Atoms count as bonded within 1.22 times the sum of their covalent radii plus 0.1 Å, and hollows of different stacking aren't told apart.", "search": "The learned potential PET-MAD began 18 scans and 40 guesses with the bonds half made, and refined the lowest, which it also tried at 24 other places. Another learned potential climbed from 32 copies of the lowest tops. DFT tried 4 of the lowest paths, and a lower one may exist. Moves between sites and conformers are taken to be faster than the step. One calculator jumped between all these structures, which is the likely cause of any warning on its trajectory's energy.", "known_errors": ["Against 15 barriers of small molecules on Ru, Rh, Ir and NiAl, derived from measurements (three are those of functionals that match molecular beams, one of them RPBE), the mean absolute error was 0.41 eV (46% of the mean size) in rev-vdW-DF2, 0.50 (55%) in r²SCAN+rVV10, 0.35 (39%) in optB88-vdW and 0.16 (18%) in RPBE. On average rev-vdW-DF2 put the 7 from the gas 0.56 eV (77%) too low, the 5 splittings on the surface 0.29 eV (31%) too low and the 3 recombinations 0.28 eV (22%) too high. In rev-vdW-DF2, 29 differences between them of over 0.2 eV (0.87 on average) were 58% off, and 86% had the right sign. So rev-vdW-DF2 missed our pass mark (0.2 eV and 25%, with differences under 50% off and 85% right in sign). RPBE met it. Trends between faces are barely tested. No measured case had a halogen, a precursor or a large ligand, or was on Mo or a silicide.", "A random 162 steps were searched again on PET-MAD alone, about three times as hard and from another seed. In rev-vdW-DF2 its top was over 0.1 eV lower (about 14% of a typical barrier) in 24, and that much higher in 11. Only 10 of the lower ones were converged saddles that lead to the products, and those were at most 0.5 eV lower.", "As a test of the program alone, VASP made r²SCAN+rVV10 single points on the same structures for 1099 steps of smaller fragments without spin. Its barriers differed from our DFT code's by a mean 0.004 eV (0.6% of their mean size), and by at most 0.03."], "outcome": "The top is a saddle that was converged on DFT's forces, with a negative curvature along its mode. DFT relaxations from its two sides gave the structures before and after it. Those could stop at 0.05 eV/Å, so either may be a shelf and no true minimum.", "top_above_the_reactants_eV": {"rev-vdW-DF2": 0.92, "r²SCAN+rVV10": 1.12, "optB88-vdW": 0.96, "RPBE": 1.21, "range": "0.29 eV, 28% of their mean size (0.20 eV without RPBE)"}, "reaction_energy_eV": {"rev-vdW-DF2": -0.07, "r²SCAN+rVV10": -0.1, "optB88-vdW": 0.0, "RPBE": -0.09, "range": "0.10 eV, of values near zero (0.10 eV without RPBE)", "signs": "too near zero to tell"}, "rates": {"about": "By transition-state theory, at kT/h over the highest in free energy of the top and the two sides, with no tunnelling, diffusion or count of equivalent paths. Where two fragments meet, a constant is per site, and is to be multiplied by both coverages. The adsorbate's atoms vibrate harmonically on a rigid slab, with imaginary modes and those under 50 cm⁻¹ raised to that, which understates the entropy of what is loosely bound.", "°C": [200, 300, 400], "forward": {"rev-vdW-DF2_zero_point_change_to_the_top_eV": -0.04, "rev-vdW-DF2_prefactor_over_the_top_at_300_°C_per_s": "1.0e+12", "log10_rate_constant_per_s": {"rev-vdW-DF2": [2.6, 4.3, 5.5], "r²SCAN+rVV10": [0.6, 2.6, 4.0], "optB88-vdW": [2.2, 4.0, 5.2], "RPBE": [-0.5, 1.7, 3.3], "range": [3.1, 2.6, 2.2], "range_without_RPBE": [2.0, 1.7, 1.5]}}, "backward": {"rev-vdW-DF2_zero_point_change_to_the_top_eV": -0.02, "rev-vdW-DF2_prefactor_over_the_top_at_300_°C_per_s": "1.6e+12", "log10_rate_constant_per_s": {"rev-vdW-DF2": [1.8, 3.7, 5.0], "r²SCAN+rVV10": [-0.6, 1.7, 3.3], "optB88-vdW": [2.1, 3.9, 5.2], "RPBE": [-1.5, 0.9, 2.6], "range": [3.6, 3.0, 2.6], "range_without_RPBE": [2.7, 2.2, 1.9]}}}, "in_rev-vdW-DF2": {"apart": {"SiClF2*": "Si to 1 Si; Cl to 1 Zr", "F*": "F to 1 Si and 1 Zr", "SiClF*": "Si to 2 Si and 1 Zr"}, "along_the_path": {"before": {"eV_against_the_top_on_the_structures_mesh": -0.05, "parting_F1–Si2_Å": 1.85, "bonded": "F to 2 Zr; Si to 2 Si and 1 Zr; Cl to 1 Zr"}, "top": {"eV_against_the_top_on_the_structures_mesh": 0.0, "parting_F1–Si2_Å": 2.25, "bonded": "F to 2 Zr; Si to 2 Si and 1 Zr; Cl to 1 Zr"}, "after": {"eV_against_the_top_on_the_structures_mesh": -0.28, "parting_F1–Si2_Å": 3.21, "bonded": "F to 1 Si and 2 Zr; Si to 2 Si and 1 Zr"}}, "at_the_top": {"bonds_to_the_slab_Å": {"F1–Zr(s)": [2.33, 2.33], "Si2–Si(s)": [2.4, 2.4], "Si2–Zr(s)": [3.3], "Cl4–Zr(s)": [2.96]}, "own_bonds_Å": {"F1–Si2": 2.25, "Si2–F3": 1.61, "Si2–Cl4": 2.2}, "bader_charge_e": -0.93, "bader_charges_e": {"F1": -0.81, "Si2": 1.44, "F3": -0.84, "Cl4": -0.72}, "work_function_eV": {"clean": 4.95, "with_it": 5.21}, "d_band_centre_of_the_bonded_atoms_when_clean_eV": 1.3, "largest_move_of_a_slab_atom_Å": 0.43, "wavenumbers_cm-1": "76i 97 99 111 142 192 195 250 295 309 366 840", "structure_Å": "F1 0.00 0.00 0.47; Si2 1.79 -1.20 1.11; F3 1.24 -0.83 2.57; Cl4 3.55 -2.38 1.72; Zr(s) -1.25 -1.26 -1.04; Zr(s) 0.70 1.63 -1.04; Zr(s) 3.72 -2.50 -1.24; Si(s) 2.99 0.17 -0.46; Si(s) 0.97 -2.83 -0.46"}}, "run_times": ["a search for a fragment's poses with the learned potential PET-MAD (58 atoms): 264 s on 16 vCPUs (AMD EPYC).", "a search for a step's saddles with the learned potential PET-MAD (58 atoms): 344 s on 16 vCPUs (Intel Xeon).", "rev-vdW-DF2 search for a saddle and its ends in our DFT code, with the learned potential PET-MAD choosing the steps, 2 runs (58 atoms): 300 to 377 s each on 16 vCPUs (AMD EPYC, Intel Xeon).", "rev-vdW-DF2 relaxation of a slab in our DFT code (54 atoms): 18 s on 16 vCPUs (AMD EPYC).", "rev-vdW-DF2 single point on a slab in our DFT code, with a search for lower electronic states, 3 runs (54 to 58 atoms): 11 to 543 s each on 16 vCPUs (AMD EPYC, Intel Xeon).", "r²SCAN+rVV10 single point on a slab in our DFT code, with a search for lower electronic states, 2 runs (54 to 58 atoms): 105 to 212 s each on 16 vCPUs (Intel Xeon).", "optB88-vdW single point on a slab in our DFT code, with a search for lower electronic states, 2 runs (54 to 58 atoms): 41 to 50 s each on 16 vCPUs (Intel Xeon).", "RPBE single point on a slab in our DFT code, with a search for lower electronic states, 2 runs (54 to 58 atoms): 16 to 17 s each on 16 vCPUs (AMD EPYC).", "searches for saddles and their ends with a learned potential, and not DFT (58 atoms): 20 s on one shared H100.", "rev-vdW-DF2 force constants of an adsorbate by finite differences in our DFT code (58 atoms): 338 s on 16 vCPUs (Intel Xeon)."]}